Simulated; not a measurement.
{"formula": "MgMnWO6", "space_group": "P4_2nm", "property": "effective masses", "method": {"name": "r²SCAN+U without spin–orbit coupling or phonons, as the bare bands' conductivity masses, averaged over each edge's carriers at 300 K", "program": "The DFT code and BoltzTraP2 26.3.1", "known_error": "We have no test on magnets, whose masses depend strongly on the functional and the U."}, "notes": ["A carrier's mass is the harmonic mean over directions.", "The distance to the next band is the least at one k-point, among the states within 0.1 eV of the edge.", "The moments are held in their order, which a real crystal may have lost at 300 K. Another order, even of nearly the same energy, can halve or double a heavy mass.", "These masses can depend strongly on the U, and with the same U two codes differed by a quarter in one of our tests. Real carriers in such a crystal may hop as small polarons, which are left out.", "The remaining notes are on the crystal's structure and ground state.", "In our tests on oxides, the gap in r²SCAN with a U missed measured ones by 0.5 eV on average, and was about as often too wide as too narrow.", "r²SCAN+U can choose the wrong magnetic order, or give one to a crystal that really has none."], "caution": "Some of these results are doubtful; see the notes after them.", "structure": {"cell": {"a": 4.582, "c": 8.852}, "sites": [["Mg", "2a", 0, 0, 0], ["Mn", "2a", 0, 0, 0.3293], ["W", "2a", 0, 0, 0.667], ["O", "4c", 0.1848, 0.1848, 0.4954], ["O", "4c", 0.2024, 0.2024, 0.1739], ["O", "4c", 0.2072, 0.2072, 0.8169]], "relaxed_in": "r²SCAN+U (U = 1.7 eV on Mn and 3 eV on W)", "starting_structure": "a calculated one from the Alexandria database"}, "values": {"electron_mass_mₑ": 1.3, "electron_masses_by_direction_mₑ": {"in the ab plane": 1.1, "along c": 2.0}, "electron_density_of_states_mass_mₑ": 1.3, "effective_density_of_conduction_states_at_300_K_per_cm3": 3.7e+19, "distance_to_the_next_conduction_band_of_its_spin_eV": 0.27, "hole_mass_mₑ": 1.9, "hole_masses_by_direction_mₑ": {"in the ab plane": 1.7, "along c": 2.2}, "hole_density_of_states_mass_mₑ": 1.8, "effective_density_of_valence_states_at_300_K_per_cm3": 6.2e+19, "distance_to_the_next_valence_band_of_its_spin_eV": 0.3}, "ground_state": {"method": "r²SCAN+U", "program": "dft", "energy_above_hull_meV_per_atom": 61, "magnetic_order": "antiferromagnetic"}, "notes_on_the_results": {"notes": ["The gap of these bands, 1.38 eV, is well under HSE06's, 2.33, but HSE06 can overstate the gaps of such compounds, so either may be the nearer.", "The magnetic cell is twice as large as the crystal's primitive cell. That folds the bands, so the next band can be the same one, brought from another wavevector."]}, "run_times": {"this_property": ["r²SCAN+U single point with band energies, 7 runs (36 atoms, 128 k-points, spin-polarised): from 27 s (bands at 1 k-point) to 4.9 min (bands at 320 k-points) on 16 vCPUs (AMD EPYC), summing to 14 min.", "BoltzTraP2, band interpolation and Boltzmann transport (36 atoms, 8 bands, 174 irreducible k-points): 9 s on 4 vCPUs (AMD EPYC).", "Together these used 3.7 vCPU-hours."]}}